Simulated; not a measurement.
{"formula": "BiSbSe3", "space_group": "Pnma", "property": "point defect", "of": {"defect": "Ni on Sb's site"}, "method": {"name": "HSE06 supercell at one k-point, with the atoms held where r²SCAN+rVV10 left them after a search in PBEsol, and corrected for its size", "program": "VASP 6.6.1, with our DFT code for the band gap and the permittivities, and pydefect 0.10.1 for the correction", "known_error": "Twelve levels of V to Ni in five semiconductors, none an oxide or halide, lay 0.2 eV too near the valence band on average and up to 0.75."}, "notes": ["Charges from +1 to −3 were calculated, in a supercell of 60 atoms whose images lie 11.6 Å apart. There, at one mean-value k-point, away from Γ, VASP relaxed 28 defect structures with PBEsol, and then, with r²SCAN+rVV10, the best at each charge that the defect held. A relaxation stops, often at its first step in the second functional, once it is predicted to gain under 4 meV more in the first or 8 meV in the second, and that gain is counted. One that runs out of steps may have up to 50 meV left. The size correction (after Kumagai and Oba) uses a static permittivity of 16 to 128 by axis.", "Where Ni has a partly filled d or f shell, its levels are less sure, since its structures and spins come from semilocal functionals, and a hybrid too can misplace such a shell.", "Only the nearest neighbours are listed, so longer bonds may be left out.", "The remaining notes are on the crystal's structure and ground state.", "The ground state's band edges weren't searched for again with spin–orbit coupling, so its gap with that may be too wide. The ground state's two gaps alone don't show whether spin–orbit coupling has inverted the bands.", "Without spin–orbit coupling, the gap in r²SCAN+rVV10 of a compound of Pb, Bi or Po can be far wider than the real one, as it is in PbTe and Bi₂Te₃.", "With spin–orbit coupling a gap in r²SCAN+rVV10 is usually too narrow, unless the bands are inverted, so it needn't be nearer the real one than the gap without."], "caution": "Some of these results are doubtful; see the notes after them.", "values": {"host_band_gap_eV": 1.34, "stable_charges": [0, -1], "further_charges_may_be_stable": true, "transition_levels": [{"charges": "0/-1", "above_valence_band_eV": null, "below_conduction_band_eV": null}]}, "structure": {"cell": {"a": 11.902, "b": 4.065, "c": 11.578}, "sites": [["Bi", "4c", 0.0098, 0.25, 0.1671], ["Sb", "4c", 0.3517, 0.25, 0.9546], ["Se", "4c", 0.0543, 0.25, 0.6293], ["Se", "4c", 0.2105, 0.25, 0.3049], ["Se", "4c", 0.3728, 0.25, 0.5556]], "relaxed_in": "r²SCAN+rVV10", "starting_structure": "a calculated one from the Materials Project"}, "ground_state": {"method": "r²SCAN+rVV10", "program": "our DFT code", "energy_above_hull_meV_per_atom": 5, "magnetic_order": "none"}, "notes_on_the_results": {"notes": ["VASP then ran HSE06 on five of the defect's structures and on the perfect cell, with the atoms held. Those are the states that were stable in r²SCAN or might become so, with any other spin that lay lowest in PBEsol but that neither of the two could hold, and the hybrid hasn't tested any other charge. The valence-band top is the perfect cell's highest level, moved by r²SCAN's step from its k-point to the true top, and the gap of 1.3 eV is HSE06's by our DFT code. These values leave out spin–orbit coupling, which narrows the ground state's gap by 0.29 eV.", "As the Fermi level rises through the gap, the defect's charge goes from 0 to −1. (0/−1) isn't settled: at a charge of 0, a further hole may well be held like the one before it, but this method can't show by how much. It isn't known whether the defect can turn positive.", "Counting from the valence-band top, the study from r²SCAN+rVV10's energies, in the same gap, has (+1/0) at 0.23 eV; (0/−1) at 0.31 eV.", "At a charge of −1, with two unpaired electrons and 84% of the atoms' spin on one Ni, it has 5 Se at 2.44 to 2.64 Å, where Sb had 5 Se at 2.60 to 3.08 Å, and lies 0.4 Å off the site.", "These further numbers aren't settled. By HSE06's own states, at +1, 0, −1, −2 and −3, (0/−1) lies 0.06 eV inside the valence band."]}, "run_times": {"this_property": ["Our DFT code, r²SCAN single point (20 atoms, 20 k-points): 20 s on 4 vCPUs (Intel Xeon 6975P-C).", "Our DFT code, r²SCAN single point (20 atoms, 84 k-points): 15 s on 16 vCPUs (AMD EPYC).", "Our DFT code, r²SCAN single point with band energies, 3 runs (20 atoms, 20 k-points): from 13 s (bands at 22 k-points) to 21 s (bands at 54 k-points) on 16 vCPUs (AMD EPYC), summing to 50 s.", "Our DFT code, r²SCAN single point with band energies, 3 runs (20 atoms): from 18 s (20 k-points, bands at 10 k-points) to 28 s (32 k-points, bands at 4 k-points) on 4 vCPUs, summing to 72 s.", "Our DFT code, HSE06 single point with band energies (20 atoms, 32 k-points, bands at 3 k-points): 4.4 min on 32 vCPUs (AMD EPYC).", "Our DFT code, r²SCAN DFPT Γ-point phonons, permittivity and Born charges with their ground state (20 atoms, 40 k-points, further k-points of its own for the field's response): 49 min on 4 vCPUs (AMD EPYC 7R43).", "pydefect, finite-size charge corrections, 32 runs: 2 to 4 s each on 4 vCPUs (AMD EPYC), summing to 90 s.", "Its runs, timed or not, include those on the perfect crystal, and the semilocal search for the defect's structures."]}}